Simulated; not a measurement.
{"step": "Al(CH3)Cl* → AlCl* + CH3*", "face": "Rh(111)", "about": "Part of a network of reactions for the thermal atomic layer deposition of Rh on itself. The slab was cut from the crystal at rev-vdW-DF2's lattice (a = 3.811 Å), and is 6.6 Å thick, with its lowest 50% of atoms held. In rev-vdW-DF2's tests of this slab with Cl, CO and an adatom, a finer k-mesh than the energies' moved an energy of adsorption by up to 0.01 eV (0.6%), a wider cell (where the site was the same) by 0.04 eV (2.1%), and more held layers by 0.06 eV (3.0%), where the percentages are of those energies' mean size. The clean slab has no moment in rev-vdW-DF2, but r²SCAN+rVV10 has a magnetic state that is 3 meV an atom lower, which isn't used.", "method": "Plane-wave PAW DFT in our DFT code. rev-vdW-DF2 made the structures and vibrations, from starts that learned potentials proposed, and r²SCAN+rVV10, optB88-vdW and RPBE are single points on those structures. optB88-vdW is close kin to rev-vdW-DF2, so their agreement shows little, and RPBE has no dispersion, so it binds large fragments too weakly. A star marks what is adsorbed. Each fragment is alone in its cell on a clean face, where a film that grows is crowded and rough. Energies are electronic, with no zero-point energy unless they say so. The slab is Rh64, with its lowest 32 atoms held, in a cell of 1.01 nm² by 25 Å, with a dipole correction. Its k-mesh is 2×2 shifted for structures and 3×3 shifted for energies, which are extrapolated from a Gaussian smearing of 0.2 eV. Each energy had a search for lower electronic states. rev-vdW-DF2's also tested for a magnet, and the other methods have spin only where it found one. Wavenumbers are with the slab held still, so by the reduced mass the stretch of a bond to one of its atoms is too low, by up to about half where that atom is much the lighter. Reactants and products are each at their lowest found, and apart, from runs that aren't among those timed here. Atoms count as bonded within 1.22 times the sum of their covalent radii plus 0.1 Å, and hollows of different stacking aren't told apart.", "search": "The learned potential PET-MAD began 18 scans and 40 guesses with the bonds half made, and refined the lowest, which it also tried at 24 other places. Another learned potential climbed from 32 copies of the lowest tops. DFT tried 3 of the lowest paths, and a lower one may exist. Moves between sites and conformers are taken to be faster than the step. One calculator jumped between all these structures, which is the likely cause of any warning on its trajectory's energy.", "known_errors": ["Against 15 barriers of small molecules on Ru, Rh, Ir and NiAl, derived from measurements (three are those of functionals that match molecular beams, one of them RPBE), the mean absolute error was 0.41 eV (46% of the mean size) in rev-vdW-DF2, 0.50 (55%) in r²SCAN+rVV10, 0.35 (39%) in optB88-vdW and 0.16 (18%) in RPBE. On average rev-vdW-DF2 put the 7 from the gas 0.56 eV (77%) too low, the 5 splittings on the surface 0.29 eV (31%) too low and the 3 recombinations 0.28 eV (22%) too high. In rev-vdW-DF2, 29 differences between them of over 0.2 eV (0.87 on average) were 58% off, and 86% had the right sign. So rev-vdW-DF2 missed our pass mark (0.2 eV and 25%, with differences under 50% off and 85% right in sign). RPBE met it. Trends between faces are barely tested. No measured case had a halogen, a precursor or a large ligand, or was on Mo or a silicide.", "In all 26 whole reactions that were checked against tabulated enthalpies (of metal halides, carbonyls and RuO₄), all four methods put the way from the gaseous precursor to the film too far uphill, by a mean 1.6 to 1.9 eV a molecule (47% to 57% of the mean size). Their spread doesn't show this error, and how it's shared among the steps is unknown.", "A random 162 steps were searched again on PET-MAD alone, about three times as hard and from another seed. In rev-vdW-DF2 its top was over 0.1 eV lower (about 14% of a typical barrier) in 24, and that much higher in 11. Only 10 of the lower ones were converged saddles that lead to the products, and those were at most 0.5 eV lower.", "As a test of the program alone, VASP made r²SCAN+rVV10 single points on the same structures for 1099 steps of smaller fragments without spin. Its barriers differed from our DFT code's by a mean 0.004 eV (0.6% of their mean size), and by at most 0.03."], "outcome": "The top is a saddle that was converged on DFT's forces, with a negative curvature along its mode. DFT relaxations from its two sides gave the structures before and after it. Those could stop at 0.05 eV/Å, so either may be a shelf and no true minimum.", "top_above_the_reactants_eV": {"rev-vdW-DF2": 0.17, "r²SCAN+rVV10": 0.17, "optB88-vdW": 0.19, "RPBE": 0.2, "range": "0.03 eV, 16% of their mean size (0.02 eV without RPBE)"}, "reaction_energy_eV": {"rev-vdW-DF2": -0.15, "r²SCAN+rVV10": -0.21, "optB88-vdW": -0.02, "RPBE": 0.04, "range": "0.25 eV, 238% of their mean size (0.19 eV without RPBE)", "signs": "differ, but only by RPBE's"}, "rates": {"about": "By transition-state theory, at kT/h over the highest in free energy of the top and the two sides, with no tunnelling, diffusion or count of equivalent paths. Where two fragments meet, a constant is per site, and is to be multiplied by both coverages. The adsorbate's atoms vibrate harmonically on a rigid slab, with imaginary modes and those under 50 cm⁻¹ raised to that, which understates the entropy of what is loosely bound.", "°C": [200, 300, 400], "forward": {"rev-vdW-DF2_zero_point_change_to_the_top_eV": -0.01, "rev-vdW-DF2_prefactor_over_the_top_at_300_°C_per_s": "2.2e+12", "log10_rate_constant_per_s": {"rev-vdW-DF2": [10.6, 10.9, 11.1], "r²SCAN+rVV10": [10.7, 11.0, 11.2], "optB88-vdW": [10.4, 10.8, 11.0], "RPBE": [10.3, 10.7, 10.9], "range": [0.4, 0.3, 0.3], "range_without_RPBE": [0.3, 0.2, 0.2]}}, "backward": {"rev-vdW-DF2_zero_point_change_to_the_top_eV": 0.05, "rev-vdW-DF2_prefactor_over_the_top_at_300_°C_per_s": "1.6e+13", "log10_rate_constant_per_s": {"rev-vdW-DF2": [9.3, 10.0, 10.5], "r²SCAN+rVV10": [8.7, 9.5, 10.0], "optB88-vdW": [10.5, 11.0, 11.3], "RPBE": [10.9, 11.3, 11.6], "range": [2.2, 1.8, 1.6], "range_without_RPBE": [1.8, 1.5, 1.3]}}}, "in_rev-vdW-DF2": {"apart": {"Al(CH3)Cl*": "Al to 3 Rh; Cl to 1 Rh", "AlCl*": "Al to 3 Rh", "CH3*": "C to 3 Rh"}, "along_the_path": {"before": {"eV_against_the_top_on_the_structures_mesh": -0.03, "parting_Al1–C2_Å": 2.31, "bonded": "Al to 3 Rh; C to 1 Rh"}, "top": {"eV_against_the_top_on_the_structures_mesh": 0.0, "parting_Al1–C2_Å": 2.96, "bonded": "Al to 4 Rh; C to 1 Rh"}, "after": {"eV_against_the_top_on_the_structures_mesh": -0.19, "parting_Al1–C2_Å": 3.64, "bonded": "Al to 3 Rh; C to 1 Rh"}}, "at_the_top": {"bonds_to_the_slab_Å": {"Al1–Rh(s)": [2.38, 2.38, 2.78, 3.07], "C2–Rh(s)": [2.11]}, "own_bonds_Å": {"C2–H3": 1.1, "C2–H4": 1.11, "C2–H5": 1.1, "Al1–Cl6": 2.1}, "bader_charge_e": 0.97, "bader_charges_e": {"Al1": 1.92, "C2": -0.2, "H3": 0.02, "H4": 0.01, "H5": 0.02, "Cl6": -0.79}, "work_function_eV": {"clean": 5.43, "with_it": 5.52}, "d_band_centre_of_the_bonded_atoms_when_clean_eV": -1.77, "largest_move_of_a_slab_atom_Å": 0.26, "wavenumbers_cm-1": "63i 50i 51 55 122 152 197 203 430 570 647 675 1149 1370 1381 2859 2954 3011", "structure_Å": "Al1 0.00 0.00 1.92; C2 -0.04 -2.94 2.25; H3 0.87 -2.63 2.78; H4 -0.06 -4.05 2.25; H5 -0.94 -2.59 2.77; Cl6 0.00 0.21 4.01; Rh(s) 1.42 0.09 0.00; Rh(s) 0.00 2.43 0.04; Rh(s) -1.42 0.10 0.01; Rh(s) 0.00 -2.23 0.26"}}, "run_times": ["a search for a fragment's poses with the learned potential PET-MAD (70 atoms): 429 s on 16 vCPUs (AMD EPYC).", "a search for a step's saddles with the learned potential PET-MAD (70 atoms): 794 s on 16 vCPUs (AMD EPYC).", "rev-vdW-DF2 search for a saddle and its ends in our DFT code, with the learned potential PET-MAD choosing the steps (70 atoms): 765 s on 16 vCPUs (Intel Xeon).", "rev-vdW-DF2 relaxation of a slab in our DFT code (64 atoms): 27 s on 16 vCPUs (AMD EPYC).", "rev-vdW-DF2 single point on a slab in our DFT code, with a search for lower electronic states, 3 runs (64 to 70 atoms): 18 to 429 s each on 16 vCPUs (AMD EPYC, Intel Xeon).", "r²SCAN+rVV10 single point on a slab in our DFT code, with a search for lower electronic states, 2 runs (64 to 70 atoms): 101 to 252 s each on 16 vCPUs (AMD EPYC).", "optB88-vdW single point on a slab in our DFT code, with a search for lower electronic states, 2 runs (64 to 70 atoms): 40 to 65 s each on 16 vCPUs (AMD EPYC).", "RPBE single point on a slab in our DFT code, with a search for lower electronic states, 2 runs (64 to 70 atoms): 29 to 97 s each on 16 vCPUs (AMD EPYC, Intel Xeon).", "searches for saddles and their ends with a learned potential, and not DFT (70 atoms): 6 s on one shared H100.", "rev-vdW-DF2 force constants of an adsorbate by finite differences in our DFT code (70 atoms): 526 s on 16 vCPUs (AMD EPYC)."]}